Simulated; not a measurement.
{"film": "CuAl2", "face": "θ-CuAl₂(101)", "precursor": "Cu(P(CH3)3)(acac)", "co_reactants": ["Al(CH3)2Cl", "H2"], "abbreviations": {"Hacac": "acetylacetone (enol), C5H8O2", "acac": "acetylacetonate, C5H7O2"}, "about": "A calculated cycle of thermal atomic layer deposition (ALD), in growth on one face of the film itself, so it says nothing of nucleation on another material. Its values are calculated, and use a measurement only where they say so. The precursor and the process may never have been tried, and volatility wasn't calculated. * marks an adsorbed species, (g) a gas and (s) a solid. Formulas show which atoms are joined, and no multiple bonds.", "caveat": "In rev-vdW-DF2's tests of this slab with Cl, CO and an adatom, a finer k-mesh than the energies' moved an energy of adsorption by up to 0.03 eV (2.5%), a wider cell (where the site was the same) by 0.01 eV (1.1%), and more held layers by 0.11 eV (10.4%), where the percentages are of those energies' mean size. By rev-vdW-DF2's static energies this ending would take up more Al even at the film's Al-poor limit, so a lone fragment here binds to a face that would probably be partly covered. The film is taken to be this form of the crystal, though it may grow in another, or be amorphous.", "series": ["Thermal ALD on θ-CuAl₂(101) with Al(CH3)2Cl and then H2, in which the metal's precursor changes", "Thermal ALD on θ-CuAl₂(101) from Cu(P(CH3)3)(acac), in which the co-reactant changes", "Thermal ALD from Cu(P(CH3)3)(acac) and Al(CH3)2Cl and then H2, in which the film or its face changes"], "conditions": "Cu(P(CH3)3)(acac) at 10 Pa for 2 s, then Al(CH3)2Cl at 100 Pa for 10 s, then H2 at 100 Pa for 10 s, each followed by 5 s in vacuum. Single Al(CH3)2Cl units are in equilibrium with larger molecules, which are taken to land as such units with no barrier.", "method": {"slab": "The slab was cut from the crystal at rev-vdW-DF2's lattice (a = 6.044, c = 4.870 Å), and is 6.3 Å thick, with its lowest 42% of atoms held and Al and Cu outermost. In rev-vdW-DF2 its surface energy is 20% above that of the lowest face that was tried, (001), at chemical potentials midway between those of the film's equilibria with its two neighbouring solids.", "dft": "Plane-wave PAW DFT in our DFT code. Each adsorbed fragment and each step was calculated alone on a slab about 11 to 14 Å wide. Learned potentials proposed poses and paths, and rev-vdW-DF2 gave the structures and the adsorbates' harmonic vibrations. r²SCAN+rVV10, optB88-vdW and RPBE are single points on those. optB88-vdW is close kin to rev-vdW-DF2, so their agreement shows little. RPBE has no dispersion, and can leave a molecule unbound on those structures, which acts as a false barrier to its landing, so its kinetics means little for bulky precursors.", "network": "The steps were listed by rule: the loss of each ligand, the scissions of small fragments, chosen transfers of H and of ligands, and the ways to volatile products. A step outside that list may be faster. A metal complex or silane that any of our cycles doses is taken only in the pose in which it lands, even where a step makes it on the face. Some have a form that is lower by 0.2 to about 2 eV, so such a step can be far too slow. A larger ligand breaks down only by the one or two routes that a rough search with the learned potential PET-MAD found easiest, and takes H in one order. That choice matters: for one Ru precursor, adding other cycles' carbon fragments cut the growth 7 to 600 times, and the precursor's own deposition thousands of times. The co-reactant by itself runs on all this cycle's steps, which depend on the precursor's ligands, so its own deposit, and whether growth counts as self-limited, can differ greatly between cycles on one face.", "rates": "Harmonic transition-state theory, on the adsorbates' own modes less a saddle's lowest, with those under 50 cm⁻¹ raised to that, and ideal gases with their full entropy. There's no tunnelling, and equivalent paths count once. Diffusion and a molecule's landing in its adsorbed state are assumed to have no barrier. An atom joins or leaves a solid, with no barrier, as a bare adatom. On a flat face a lone one usually lies well above the solid, so the last ligand may leave more easily at a real step or island. A metal atom can also do so with one of the face's O, as at a kink, and in a further run with one halogen. Either can give etching, which may or may not be real. Where DFT's layers of a compound film's own elements, or of Al or Zn, gather into islands, atoms also pass straight between those and the solids, which can speed etching as well as growth, though a step's values are a lone adatom's. Other atoms first have to leave theirs.", "simulation": "Our own mean-field rate equations, with 15 sites a nm² and nothing fitted to measurements, ran from the clean face for up to 100 cycles. Residues can go on building up for thousands, so even a growth that isn't marked as still changing may later fall, or stop. By-products never return, one with a metal, Si or B but no C or H leaves no faster than its vapour pressure in that functional allows (where it isn't also a reactant, and the calculated solids and 100 Pa of O2 can make it up; RPBE's is often many powers of ten above the others', and can give false etching), and the face keeps its structure. In a cycle, residues stay on top and block the face, and a solid that their chemical potentials favour is only noted. The precursor was also run by itself, on the steps that all its cycles on this face share, and once more with its metal's carbides, nitrides, oxides and phosphides free to grow and one atomic layer of the film within reach. Any carbon of its own can also become graphite, with no barrier, in a third such run, and in no other. In those three its own O, and its N except on a nitride, are crowded as its other fragments are. No other solid has a surface of its own, so the model can miss the growth of an oxide that ends a real window. The cycles ended sooner only where they repeated exactly, or were very slow to integrate. Any others are marked as still changing if their deposit varied by over 5% plus 0.005 atoms a nm² in the last 30, unless they swing. A swing's mean can depend on the time steps. The metal and each calculated compound of the film's two elements can grow, with no barrier to nucleation or to mixing, though a bare metal atom reaches a compound only through its pure solid, and one atomic layer of the earlier film can react in each cycle, or in the whole of a reactant's run by itself. Many windows rest on that depth. Bare foreign adatoms that are under 1e-20 a site name no solid, unless the face also holds islands of them, or bare carbon chains.", "crowding": "A fragment's binding weakens as in DFT's layers of it, or of one with the same two or more atoms other than H, and steeply beyond the densest, which a small cell can make too sharp for a large ligand. Any other, and NH3, is raised by the layer's spreading pressure times its van der Waals footprint, and if it's volatile by at most its binding. Any attraction in DFT's layers is left out, unless single atoms gather into islands. A gas with a calculated vapour pressure counts as volatile above 1e-4 Pa, a sharp switch that can itself start or stop the growth. Only this cycle's own layers lend their curves, so another cycle on this face may crowd the same fragment differently. A molecule that may lie on top of the layer takes almost no room, so one that evaporates slowly can pile up past a layer. A metal complex's saddle is raised as its reactants are, and any other by the mean of its two sides. There are no hydrogen bonds between unlike species, so NH3 and H2O are hindered too much. In 5678 of our rev-vdW-DF2 calculations of a fragment or a saddle in a layer of another, made after this rule was chosen, the mean rise was 0.52 eV, and 0.80 eV by this rule, whose mean error was 0.50 eV (77% of the rises' mean size). 40% of those layers were of O, CO, Cl or F, and 75% on pure metals. A full layer can jam, since a step's products need their whole size in it, which can give a false lack of growth. Growth can be very sensitive to those sizes: making one residue 7% smaller cut one cycle's a hundredfold, and giving fragments that differ only in H their own sizes, in place of one, moved some onsets by over 200 K, in several functionals alike. The model also assumes that H crowds only H, that bare metal atoms crowd only each other, that a co-reactant's own O, N, halogen, Si, B, Al or Zn species crowd only each other (but for O beside a halide or oxide precursor), and that all the rest crowd each other. In DFT's layers those groups do crowd each other. The assumption stands in for a real layer's defects and for reactions on top of it, so the groups' amounts can add up to more than a real face holds. One further run has a single group. Where a layer was calculated in two cells, and its lone fragment binds more strongly in the wider one than in the narrower, that gain is left out, as is any smaller repulsion."}, "checks_against_measurements": ["This model missed our pass mark against published processes (70% of each outcome right, and temperatures within 50 K, better than guessing their median and 75% in order). So did an earlier version, whose cases guided its changes. It ran at its own doses, on flat faces, and is fitted to no case, but wasn't built blind to any. Growth counted, self-limited or not, at any temperature that the paper tried, unless one foreign solid stayed favoured. The figures are rev-vdW-DF2's. Its new cases are too few for a pass. Of 6 processes that grew the metal, it grew it in 3, but all of those are just old cases with one more dose. In 6 that grew an oxide or a nitride, it grew no metal, but nothing else either. For 7 precursors, its temperatures of decomposition were a mean 219 K from the published ones (42% of the absolute temperature; +162 K with its sign), or 120 K (23%; +40 K) if their carbon can become graphite, against 85 K for guessing their median. Many of the published ones are only upper bounds, and one is disputed. On the old cases, which are no test of the changes, it grew the metal in 19 of the 24 that did (RPBE in 4, and rev-vdW-DF2 in 2 if every adsorbate crowds every other), and wrongly in 3 of the 11 that didn't. It was off by 78 K (16%; +58 K) in 18 lowest reported temperatures of growth, against 47 K for guessing, and by 267 K (50%; +255 K) in 8 of decomposition, or 126 K (24%; +37 K) with graphite, against 86 K. Temperatures outside 50 to 650 °C count as those ends, and without graphite 9 of the 15 precursors didn't decompose below 650 °C. Most of the processes that grew the metal burn the ligands of Ru, Rh or Ir, and none confirms the model's growth from a chloride, or of a silicide or an aluminide.", "The model also missed our pass mark on published processes for Co, Cu, Ni, Pt, W and four nitrides, with no silicide or aluminide among them. They were listed beforehand, but the model was then changed after runs on closely related cycles, and a few weren't calculated. In rev-vdW-DF2 it grew the metal in 13 of 15 that did (7 if every adsorbate crowds every other, and 4 in RPBE), though two of those were only a Cu precursor's own decomposition. The count stayed at 13 until more of nitrogen's steps were added, which made it 14, but that came after these results had been seen, so the gain is no test. It grew the metal in just 2 of 12 more that had been set aside as poorer tests. It grew a conducting nitride in 2 of 10 that did, and only from 450 °C. Of 28 that gave an oxide, another nitride or nothing, it wrongly grew the conductor in 11 (4 with that crowding), and nothing in 14. With O₂ or O₃ as the only co-reactant, all 12 processes of Co, Cu, Ni and W really gave oxides, but it gave the metal in 7. It was off by a mean 122 K (23% of the absolute temperature; +89 K with its sign) in 11 lowest reported temperatures of growth, most of all on the nitrides, against 79 K for guessing their median. In 11 temperatures of decomposition, many only bounds and none on Cu or Ni, it was off by 264 K (51%; +264 K), or 135 K (26%; +84 K) with graphite, against 66 K. Those figures count as 650 °C the 2 that didn't grow below that, and the 7 that didn't decompose (1 with graphite).", "Against the tabulated enthalpies of 26 whole reactions of 12 precursors (halides, carbonyls and RuO₄), for each molecule of precursor, the mean absolute error was 1.57 eV (47% of the mean size) in rev-vdW-DF2, 1.59 (47%) in r²SCAN+rVV10, 1.94 (57%) in optB88-vdW and 1.76 (52%) in RPBE. Every one was too far uphill in every method, so the methods' spread doesn't show this error. VASP repeated three of them in all but RPBE, and was a further 0.05 to 0.36 eV uphill (2% to 13% of the error). In rev-vdW-DF2, 93 differences between them of over 0.3 eV (5.1 on average) were 15% off, and 95% had the right sign. So rev-vdW-DF2 missed our pass mark (0.5 eV and 15%). For 3 that burn two precursors' ligands, the mean absolute error was 5.53 eV (8.9% of the mean size) in rev-vdW-DF2, 4.46 (7.1%) in r²SCAN+rVV10, 5.67 (9.1%) in optB88-vdW and 4.88 (7.8%) in RPBE. So rev-vdW-DF2 missed our pass mark (the same).", "Against 15 barriers of small molecules on Ru, Rh, Ir and NiAl, derived from measurements (three are those of functionals that match molecular beams, one of them RPBE), the mean absolute error was 0.41 eV (46% of the mean size) in rev-vdW-DF2, 0.50 (55%) in r²SCAN+rVV10, 0.35 (39%) in optB88-vdW and 0.16 (18%) in RPBE. On average rev-vdW-DF2 put the 7 from the gas 0.56 eV (77%) too low, the 5 splittings on the surface 0.29 eV (31%) too low and the 3 recombinations 0.28 eV (22%) too high. In rev-vdW-DF2, 29 differences between them of over 0.2 eV (0.87 on average) were 58% off, and 86% had the right sign. So rev-vdW-DF2 missed our pass mark (0.2 eV and 25%, with differences under 50% off and 85% right in sign). RPBE met it. Trends between faces are barely tested. No measured case had a halogen, a precursor or a large ligand, or was on Mo or a silicide.", "Against 9 binding energies of H, O and small molecules on Ru, Rh and Ir, derived from measurements, the mean absolute error was 0.33 eV (29% of the mean size) in rev-vdW-DF2, 0.49 (43%) in r²SCAN+rVV10, 0.33 (29%) in optB88-vdW and 0.29 (25%) in RPBE. In rev-vdW-DF2, all of them were too strong. RPBE's error is mostly that of NH₃ and two alkanes, which it binds too weakly or not at all. In rev-vdW-DF2, 7 differences between them of over 0.2 eV (0.61 on average) were 25% off, and 100% had the right sign. So rev-vdW-DF2 missed our pass mark (0.2 eV and 25%, with differences under 50% off and 85% right in sign). Trends between faces are barely tested. No measured case had a halogen, a precursor or a large ligand, or was on Mo or a compound."], "this_network": {"fragments": 91, "steps": {"with a saddle": 126, "with no saddle on their lowest proposed path": 4, "with an estimated top": 2, "dropped, since a fragment of theirs falls apart by itself": 1}, "layers": 18}, "how_steps_are_given": "Each functional's list is the reaction energy and the barrier (electronic, in eV), and log10 of the rate constant per second at 200, 300 and 400 °C. All are for the bare face, and count from reactants that lie apart, so crowding changes them. A rate is the constant times each reactant's coverage, and a landing's is for one site at its dose's pressure. The bonds and the prefactor are rev-vdW-DF2's, and the prefactor goes with the electronic barrier at 300 °C. The lists of fastest steps rank only scissions, chosen transfers and desorption, and not additions or most other reverse steps, which may be faster.", "cycle": {"simulation": "rev-vdW-DF2's at 350 °C", "outcome": "self-limited growth, off the film's composition, with solid Al2O3 favoured", "its last cycle's balance for each Cu atom, to two figures, without traces but with side reactions, which an endless supply of gas can make huge": "Cu(P(CH3)3)(acac)(g) + 2800 [Al(CH3)2Cl]2(g) + 2e+06 Al(CH3)2Cl(g) + 0.088 H2(g) → 0.11 Cu9Al4(s) + 0.99 Al(acac)Cl2(g) + 980000 Al(CH3)3(g) + 0.12 AlH(CH3)2(g) + 980000 Al(CH3)Cl2(g) + 220 AlCl3(g) + 8.7 AlCl(g) + P(CH3)3(g) + 20 CH3(g) + 0.1 HCl(g)", "route": "One closed route along that cycle's net flows, for one unit of Cu9Al4. Others run beside it, so its net reaction needn't be the balance. On balance this route takes up no H2.", "net": {"reaction": "9 Cu(P(CH3)3)(acac)(g) + 9 [Al(CH3)2Cl]2(g) → Cu9Al4(s) + 9 Al(acac)Cl2(g) + 5 Al(CH3)3(g) + 9 P(CH3)3(g) + 21 CH3(g)", "electronic energy, and free energy at 200, 300 and 400 °C with each gas at 1 bar, in eV": {"rev-vdW-DF2": [26.83, 7.02, 3.47, -0.02], "r²SCAN+rVV10": [22.55, 2.74, -0.81, -4.3], "optB88-vdW": [27.05, 7.24, 3.68, 0.19], "RPBE": [24.16, 4.35, 0.8, -2.7]}, "agreement": "The functionals disagree on the sign at 300 °C, where they differ by up to 4.49 eV, or 205% of its mean size.", "by_other_methods": {"about": "Enthalpy at 298 K, partly from measurement. The gases and the solid's free atoms are in each method, in Gaussians, with rev-vdW-DF2's vibrations. The atoms condense by their elements' measured enthalpies of sublimation (CRC Handbook, 2000), and a compound forms from its elements in rev-vdW-DF2. It has no spin–orbit coupling, whose lowering of a heavy atom would put deposition further downhill. No rate or simulation uses it. Against the tabulated enthalpies of 12 reductions of gaseous halides and oxides by H₂, the mean absolute error was 0.46 eV (20% of the mean size) in ωB97M-V, 0.55 (23%) in ωB97M(2) and 0.35 (15%) in CCSD(T). So ωB97M-V missed our pass mark (0.5 eV and 15%). On the 26 reactions by which the slabs' methods were checked, the mean absolute error was 0.72 eV (21% of the mean size) in ωB97M-V, 0.85 (25%) in ωB97M(2) and 0.32 (9.4%) in CCSD(T). On the 3 that burn ligands, the mean absolute error was 1.68 eV (2.7% of the mean size) in ωB97M-V, 1.68 (2.7%) in ωB97M(2) and 0.32 (2.1%) in CCSD(T) (on the 1 that gave a value). No scored case had Rh or Ir.", "enthalpy_at_25_°C_eV": {"CCSD(T)": 26.59, "ωB97M-V": 25.71, "ωB97M(2)": 28.89}}}, "doses": [{"dose": "Cu(P(CH3)3)(acac)", "sum": "9/4 Cu9Al4(s) + 9 Cu(P(CH3)3)(acac)(g) → 9 Al(acac)* + 117/4 Cu* + 9 P(CH3)3(g)", "steps": [{"step": "Cu(P(CH3)3)(acac)(g) → Cu(P(CH3)3)(acac)*", "times": "9", "rev-vdW-DF2": [-2.69, 0.0, 3.7, 3.7, 3.6], "r²SCAN+rVV10": [-3.04, 0.0, 3.7, 3.7, 3.6], "optB88-vdW": [-2.86, 0.0, 3.7, 3.7, 3.6], "RPBE": [-0.89, 0.0, 3.7, 3.7, 3.6]}, {"step": "Cu(P(CH3)3)(acac)* → Cu(P(CH3)3)* + acac*", "times": "9", "note": "Its lowest proposed path had no saddle. Any further barrier is the height of a pose on that path over the lowest one.", "rev-vdW-DF2": [-1.12, 0.02, 11.8, 11.8, 11.8], "r²SCAN+rVV10": [-1.24, 0.0, 12.6, 12.5, 12.4], "optB88-vdW": [-1.04, 0.07, 11.3, 11.4, 11.5], "RPBE": [-1.22, 0.19, 10.0, 10.4, 10.6], "log10_prefactor": 12.0}, {"step": "Cu(P(CH3)3)* → Cu* + P(CH3)3*", "times": "9", "rev-vdW-DF2": [0.28, 0.69, 5.2, 6.5, 7.3], "r²SCAN+rVV10": [0.28, 0.74, 4.6, 6.0, 7.0], "optB88-vdW": [0.3, 0.7, 5.1, 6.4, 7.3], "RPBE": [0.29, 0.77, 4.3, 5.7, 6.7], "bonds_at_the_saddle": "Cu–P 2.63 Å", "log10_prefactor": 12.5}, {"step": "P(CH3)3* → P(CH3)3(g)", "times": "9", "rev-vdW-DF2": [1.22, 1.22, 4.3, 6.4, 7.8], "r²SCAN+rVV10": [1.46, 1.46, 1.7, 4.3, 6.0], "optB88-vdW": [1.22, 1.22, 4.4, 6.4, 7.8], "RPBE": [0.47, 0.47, 12.4, 13.0, 13.1], "log10_prefactor": 17.1}, {"step": "1/4 Cu9Al4(s) → 9/4 Cu(s) + Al*", "times": "9", "reaction_energy_eV": {"rev-vdW-DF2": 0.71, "r²SCAN+rVV10": 0.7, "optB88-vdW": 0.69, "RPBE": 0.72}}, {"step": "Al* + acac* → Al(acac)*", "times": "9", "note": "Its top is the highest of several saddles.", "rev-vdW-DF2": [-0.12, 0.63, 6.3, 7.5, 8.3], "r²SCAN+rVV10": [-0.12, 0.85, 3.9, 5.5, 6.6], "optB88-vdW": [-0.15, 0.57, 7.0, 8.0, 8.7], "RPBE": [0.15, 0.74, 5.2, 6.5, 7.5], "bonds_at_the_saddle": "Al–O 2.24 Å", "log10_prefactor": 13.0}, {"step": "Cu(s) → Cu*", "times": "81/4", "reaction_energy_eV": {"rev-vdW-DF2": 0.0, "r²SCAN+rVV10": -0.02, "optB88-vdW": 0.02, "RPBE": -0.13}}]}, {"dose": "Al(CH3)2Cl", "sum": "9 Al(acac)* + 9 [Al(CH3)2Cl]2(g) + 117/4 Cu* → 13/4 Cu9Al4(s) + 9 Al(acac)Cl2(g) + 5 Al(CH3)3(g) + 21 CH3(g)", "steps": [{"step": "[Al(CH3)2Cl]2(g) → 2 Al(CH3)2Cl*", "times": "9", "rev-vdW-DF2": [-1.21, 0.0, 4.4, 2.6, 1.0], "r²SCAN+rVV10": [-1.53, 0.0, 4.7, 3.8, 2.2], "optB88-vdW": [-1.27, 0.0, 4.5, 3.0, 1.4], "RPBE": [-0.01, 0.0, -2.3, -3.7, -4.7]}, {"step": "Al(CH3)2Cl* → Al(CH3)2* + Cl*", "times": "18", "rev-vdW-DF2": [0.12, 0.12, 12.7, 12.8, 12.9], "r²SCAN+rVV10": [0.08, 0.08, 13.0, 13.1, 13.1], "optB88-vdW": [0.13, 0.13, 12.6, 12.8, 12.9], "RPBE": [0.06, 0.06, 12.7, 12.8, 12.9], "bonds_at_the_saddle": "Al–Cl 3.29 Å", "log10_prefactor": 13.8}, {"step": "Al(acac)* + Cl* → Al(acac)Cl*", "times": "9", "rev-vdW-DF2": [-0.63, 0.0, 13.0, 13.1, 13.1], "r²SCAN+rVV10": [-0.52, 0.0, 13.0, 13.1, 13.1], "optB88-vdW": [-0.75, 0.0, 13.0, 13.1, 13.1], "RPBE": [-0.46, 0.0, 13.0, 13.1, 13.1], "bonds_at_the_saddle": "Al–Cl 3.06 Å", "log10_prefactor": 13.1}, {"step": "Al(acac)Cl* + Cl* → Al(acac)Cl2*", "times": "9", "note": "Its lowest proposed path had no saddle. Any further barrier is the height of a pose on that path over the lowest one.", "rev-vdW-DF2": [7.5, 8.3, 8.9], "r²SCAN+rVV10": [0.6, 0.6, 6.3, 7.5, 8.3], "optB88-vdW": [0.43, 0.43, 7.8, 8.6, 9.1], "RPBE": [0.48, 0.49, 7.0, 7.9, 8.5], "log10_prefactor": 12.3}, {"step": "Al(acac)Cl2* → Al(acac)Cl2(g)", "times": "9", "rev-vdW-DF2": [1.1, 1.1, 8.0, 10.0, 11.4], "r²SCAN+rVV10": [1.22, 1.22, 6.8, 9.0, 10.5], "optB88-vdW": [1.25, 1.25, 6.4, 8.7, 10.2], "RPBE": [-0.69, 0.0, 13.0, 13.1, 13.1], "log10_prefactor": 19.7}, {"step": "Al(CH3)2* → Al(CH3)* + CH3*", "times": "13", "rev-vdW-DF2": [-0.08, 0.5, 6.3, 7.2, 7.9], "r²SCAN+rVV10": [-0.24, 0.32, 8.2, 8.8, 9.2], "optB88-vdW": [0.03, 0.57, 5.5, 6.6, 7.3], "RPBE": [-0.09, 0.63, 5.0, 6.1, 6.9], "bonds_at_the_saddle": "Al–C 2.56 Å", "log10_prefactor": 11.6}, {"step": "Al(CH3)* → Al* + CH3*", "times": "13", "rev-vdW-DF2": [0.08, 0.76, 3.6, 5.0, 6.0], "r²SCAN+rVV10": [-0.01, 0.9, 2.2, 3.8, 5.0], "optB88-vdW": [0.08, 0.76, 3.7, 5.0, 6.0], "RPBE": [0.22, 0.94, 1.7, 3.4, 4.6], "bonds_at_the_saddle": "Al–C 2.40 Å", "log10_prefactor": 11.7}, {"step": "Al(CH3)2* + CH3* → Al(CH3)3*, with no saddle by assumption", "times": "5", "note": "Many starts of Al(CH3)3* fell apart as they relaxed on the learned potential PET-MAD, so the simulation lets it split and rejoin with no saddle, beside any path that has one. DFT didn't test that.", "reaction_energy_eV": {"rev-vdW-DF2": 0.31, "r²SCAN+rVV10": 0.38, "optB88-vdW": 0.32, "RPBE": 0.43}}, {"step": "Al(CH3)3* → Al(CH3)3(g)", "times": "5", "rev-vdW-DF2": [0.87, 0.87, 8.7, 10.1, 11.1], "r²SCAN+rVV10": [1.08, 1.08, 6.4, 8.3, 9.5], "optB88-vdW": [0.9, 0.9, 8.4, 9.9, 10.9], "RPBE": [0.03, 0.03, 13.0, 13.1, 13.1], "log10_prefactor": 17.8}, {"step": "CH3* → CH3(g)", "times": "21", "rev-vdW-DF2": [2.19, 2.19, -6.5, -2.7, 0.0], "r²SCAN+rVV10": [2.18, 2.18, -6.4, -2.6, 0.1], "optB88-vdW": [2.18, 2.18, -6.4, -2.6, 0.0], "RPBE": [1.79, 1.79, -2.3, 0.8, 2.9], "log10_prefactor": 16.6}, {"step": "Cu* → Cu(s)", "times": "117/4", "reaction_energy_eV": {"rev-vdW-DF2": 0.0, "r²SCAN+rVV10": 0.02, "optB88-vdW": -0.02, "RPBE": 0.13}}, {"step": "9/4 Cu(s) + Al* → 1/4 Cu9Al4(s)", "times": "13", "reaction_energy_eV": {"rev-vdW-DF2": -0.71, "r²SCAN+rVV10": -0.7, "optB88-vdW": -0.69, "RPBE": -0.72}}]}]}, "competing_reactions": {"fastest_steps_of_each_reactant_and_ligand": {"Cu(P(CH3)3)(acac)*": [{"step": "Cu(P(CH3)3)(acac)* → Cu(P(CH3)3)* + acac*", "values": "as above"}, {"step": "Cu(P(CH3)3)(acac)* → Cu(acac)* + P(CH3)3*", "rev-vdW-DF2": [-0.62, 0.26, 10.1, 10.5, 10.9], "r²SCAN+rVV10": [-0.76, 0.35, 9.1, 9.8, 10.2], "optB88-vdW": [-0.53, 0.26, 10.1, 10.5, 10.9], "RPBE": [-0.69, 0.34, 9.2, 9.8, 10.3], "bonds_at_the_saddle": "Cu–P 2.89 Å", "log10_prefactor": 12.8}, {"step": "Cu(P(CH3)3)(acac)* → Cu(CH3C(O)CHC(CH2)O)(P(CH3)3)* + H*", "note": "Its top isn't a converged saddle, but is held where a learned potential's was.", "rev-vdW-DF2": [-0.18, 0.81, 5.4, 6.6, 7.5], "r²SCAN+rVV10": [-0.25, 0.72, 6.4, 7.4, 8.2], "optB88-vdW": [-0.14, 0.86, 4.9, 6.2, 7.1], "RPBE": [0.21, 1.07, 2.6, 4.3, 5.5], "log10_prefactor": 13.7}, {"step": "Cu(P(CH3)3)(acac)* → Cu(P(CH3)3)(acac)(g)", "rev-vdW-DF2": [2.69, 2.69, -9.1, -4.3, -0.9], "r²SCAN+rVV10": [3.04, 3.04, -12.9, -7.4, -3.6], "optB88-vdW": [2.86, 2.86, -10.9, -5.8, -2.2], "RPBE": [0.89, 0.89, 10.0, 11.5, 12.5], "log10_prefactor": 19.3}], "Al(CH3)2Cl*": [{"step": "Al(CH3)2Cl* → Al(CH3)2* + Cl*", "values": "as above"}, {"step": "Al(CH3)2Cl* → Al(CH3)Cl* + CH3*", "rev-vdW-DF2": [0.03, 0.44, 7.8, 8.6, 9.2], "r²SCAN+rVV10": [-0.02, 0.47, 7.6, 8.4, 9.0], "optB88-vdW": [0.07, 7.7, 8.5, 9.1], "RPBE": [0.03, 0.49, 7.3, 8.2, 8.8], "bonds_at_the_saddle": "Al–C 2.74 Å", "log10_prefactor": 12.5}, {"step": "Al(CH3)2Cl* → Al(CH3)2Cl(g)", "rev-vdW-DF2": [1.25, 1.25, 4.3, 6.5, 7.9], "r²SCAN+rVV10": [1.48, 1.48, 4.4, 6.2], "optB88-vdW": [1.3, 1.3, 3.8, 6.0, 7.6], "RPBE": [0.47, 0.47, 12.6, 13.1, 13.1], "log10_prefactor": 17.4}], "H2*": [{"step": "H2* → H2(g)", "rev-vdW-DF2": [0.04, 0.04, 11.5, 11.4, 11.4], "r²SCAN+rVV10": [0.04, 0.04, 11.6, 11.5, 11.4], "optB88-vdW": [0.06, 0.06, 11.4, 11.3, 11.3], "RPBE": [-0.01, 0.0, 12.1, 11.9, 11.7], "log10_prefactor": 11.8}, {"step": "H2* → 2 H*", "rev-vdW-DF2": [0.68, 3.5, 4.6, 5.3], "r²SCAN+rVV10": [-0.78, 0.42, 6.2, 6.8, 7.3], "optB88-vdW": [-0.41, 0.79, 2.3, 3.6, 4.5], "RPBE": [-0.34, 0.83, 2.0, 3.3, 4.3], "bonds_at_the_saddle": "H–H 1.23 Å", "log10_prefactor": 10.6}], "acac*": [{"step": "acac* → CH3CCHC(CH3)O* + O*", "rev-vdW-DF2": [-0.79, 0.41, 7.7, 8.3, 8.8], "r²SCAN+rVV10": [-0.97, 0.46, 7.2, 7.9, 8.4], "optB88-vdW": [-0.95, 0.36, 8.2, 8.8, 9.1], "RPBE": [0.22, 1.1, 0.3, 2.3, 3.6], "bonds_at_the_saddle": "C–O 1.94 Å", "log10_prefactor": 12.0}, {"step": "acac* → CH3C(O)CHC(CH2)O* + H*", "rev-vdW-DF2": [0.11, 1.04, 2.7, 4.3, 5.5], "r²SCAN+rVV10": [0.02, 1.05, 2.6, 4.2, 5.4], "optB88-vdW": [0.16, 1.06, 2.5, 4.1, 5.3], "RPBE": [0.54, 1.29, 0.1, 2.1, 3.6], "bonds_at_the_saddle": "C–H 1.70 Å", "log10_prefactor": 13.5}], "P(CH3)3*": [{"step": "P(CH3)3* → P(CH3)3(g)", "values": "as above"}, {"step": "P(CH3)3* → P(CH3)2* + CH3*", "rev-vdW-DF2": [-0.06, -6.0, -2.7, -0.4], "r²SCAN+rVV10": [-0.16, 1.9, -7.0, -3.6, -1.1], "optB88-vdW": [-0.1, 1.81, -6.0, -2.7, -0.4], "RPBE": [-0.01, 2.01, -8.1, -4.5, -1.9], "bonds_at_the_saddle": "P–C 2.46 Å", "log10_prefactor": 13.2}], "CH3*": [{"step": "CH3* → CH2* + H*", "rev-vdW-DF2": [0.57, 1.35, -0.9, 1.4, 3.0], "r²SCAN+rVV10": [0.5, 1.33, -0.6, 1.6, 3.2], "optB88-vdW": [0.6, 1.42, -1.6, 0.8, 2.5], "RPBE": [0.72, 1.47, -2.1, 0.4, 2.2], "bonds_at_the_saddle": "C–H 1.92 Å", "log10_prefactor": 13.3}, {"step": "CH3* → CH3(g)", "values": "as above"}]}, "the_precursor_alone": {"about": "One dose and purge of the precursor on the clean face at 400 °C, in rev-vdW-DF2's simulation.", "gases_given_off_less_taken_up_per_nm2": {"H2(g)": 5.2, "Cu(P(CH3)3)(acac)(g)": -4.3, "P(CH3)3(g)": 4.3, "CH3CCH(g)": 0.44, "C2H2(g)": 0.21, "CH3CHCHC(CH3)O(g)": 0.046, "C2H4(g)": 0.0058}, "left_on_each_nm2": {"O*": 5.0, "CHCC*": 3.0, "Al*": 2.7, "Cu*": 2.4, "CH3CCHCCH2*": 0.3}, "one_of_its_routes": "1/2 CuAl2(s) + Cu(P(CH3)3)(acac)(g) → Al(acac)* + 3/2 Cu* + P(CH3)3(g)", "steps": [{"step": "Cu(P(CH3)3)(acac)(g) → Cu(P(CH3)3)(acac)*", "values": "as above"}, {"step": "Cu(P(CH3)3)(acac)* → Cu(P(CH3)3)* + acac*", "values": "as above"}, {"step": "Cu(P(CH3)3)* → Cu* + P(CH3)3*", "values": "as above"}, {"step": "P(CH3)3* → P(CH3)3(g)", "values": "as above"}, {"step": "1/2 CuAl2(s) → 1/2 Cu(s) + Al*", "reaction_energy_eV": {"rev-vdW-DF2": 0.27, "r²SCAN+rVV10": 0.19, "optB88-vdW": 0.28, "RPBE": 0.27}}, {"step": "Al* + acac* → Al(acac)*", "values": "as above"}, {"step": "Cu(s) → Cu*", "times": "1/2", "values": "as above"}]}, "by_thermodynamics": {"about": "Each reactant's most favourable overall reaction by itself or with the film, whatever its rate, among the calculated solids and this network's gases, by rev-vdW-DF2's free energy at 300 °C.", "Cu(P(CH3)3)(acac)": {"reaction": "14 CuAl2(s) + Cu(P(CH3)3)(acac)(g) → 2/3 Al2O3(s) + 8/3 Al4C3(s) + 15 CuAl(s) + AlP(s) + 8 H2(g)", "electronic energy, and free energy at 200, 300 and 400 °C with each gas at 1 bar, in eV": {"rev-vdW-DF2": [-9.52, -13.74, -14.25, -14.76], "r²SCAN+rVV10": [-11.2, -15.43, -15.93, -16.45], "optB88-vdW": [-11.58, -15.81, -16.31, -16.83], "RPBE": [-4.78, -9.0, -9.51, -10.02]}, "agreement": "The functionals agree on the sign at 300 °C, where they differ by up to 6.80 eV, or 49% of its mean size."}, "Al(CH3)2Cl": {"reaction": "2 CuAl2(s) + Al(CH3)2Cl(g) → 2/3 Al4C3(s) + 1/3 AlCl3(s) + 2 CuAl(s) + 3 H2(g)", "electronic energy, and free energy at 200, 300 and 400 °C with each gas at 1 bar, in eV": {"rev-vdW-DF2": [-0.31, -1.3, -1.39, -1.5], "r²SCAN+rVV10": [-0.48, -1.47, -1.56, -1.67], "optB88-vdW": [-0.62, -1.61, -1.71, -1.81], "RPBE": [1.03, 0.04, -0.05, -0.16]}, "agreement": "The functionals agree on the sign at 300 °C, where they differ by up to 1.66 eV, or 141% of its mean size."}, "H2": "none"}, "decomposition_in_the_gas": {"method": "Single points in Gaussian bases in our DFT code, on PBE0-D3(BJ) structures, for the single steps that a search with the learned potential OrbMol-v2 found likeliest. Saddles have transition-state theory's rates, and bonds that break without one a ceiling, from rejoining at every collision. The rates are for 10 Pa of the vapour in 100 Pa of N2, and are forward ones alone, so less is lost where the products rejoin. Surfaces, chains and routes of several steps aren't counted, and can be far faster. Against 5 measured rates of silanes' and aluminium alkyls' eliminations at high pressure, the rates were off by a mean factor of 18.1 in ωB97M-V, 19.8 in PBE0-D3(BJ) and 86.0 in r²SCAN-D4. As free-energy barriers, in ωB97M-V, 8 differences between them of over 0.2 eV (0.68 on average) were 29% off, and 100% had the right sign. So ωB97M-V missed our pass mark (tenfold, with differences under 50% off and 85% right in sign). No transition metal's rate was checked, nor the slowing at low pressure. These rates aren't in the simulation.", "Cu(P(CH3)3)(acac)": {"fastest_at_400_°C": "Cu(P(CH3)3)(acac) → Cu(acac) + P(CH3)3", "log10 of a ceiling on the calculated channels' forward rate per second at 200, 300 and 400 °C": {"ωB97M-V": [-0.7, 2.6, 4.8], "PBE0-D3(BJ)": [-2.0, 1.4, 3.9], "r²SCAN-D4": [-4.5, -0.6, 2.1], "ωB97M(2)": [-3.0, 0.6, 3.1], "CCSD(T)": [-1.6, 4.1]}}, "Al(CH3)2Cl": {"fastest_at_400_°C": "Al(CH3)2Cl → Al(CH3)Cl + CH3", "doubts": ["Some of these results are doubtful; see the notes after them."], "log10 of a ceiling on the calculated channels' forward rate per second at 200, 300 and 400 °C": {"ωB97M-V": [-21.8, -14.8, -9.9], "PBE0-D3(BJ)": [-19.4, -12.7, -8.2], "r²SCAN-D4": [-18.0, -11.5, -7.2], "ωB97M(2)": [-21.3, -14.4, -9.6], "CCSD(T)": [-20.6, -13.8, -9.1]}, "notes_on_the_results": {"doubts": ["The splitting of Al2(CH3)4Cl2 isn't counted as decomposition. In ωB97M-V, 0.942% of the formula units in 10 Pa are single Al(CH3)2Cl at 100 °C, and 100% at 400 °C. The total lacks their reactions with each other, and the oligomers' own channels."]}}, "H2": {"fastest_at_400_°C": "H2 → 2 H", "log10 of a ceiling on the calculated channels' forward rate per second at 200, 300 and 400 °C": {"ωB97M-V": [-39.8, -31.6, -25.8], "PBE0-D3(BJ)": [-38.0, -30.1, -24.5], "r²SCAN-D4": [-39.4, -31.3, -25.6], "ωB97M(2)": [-39.8, -31.6, -25.8], "CCSD(T)": [-40.2, -31.9, -26.1]}}}}, "simulated_growth": {"about": "Simulated every 25 °C. Growth is the metal's atoms a nm² in the last cycle, and counts from 0.15. It's unlimited, as in chemical vapour deposition, if it's over 30 or if a dose of the precursor by itself still deposits over a quarter as much after 200 to 1,900 s of it, on the shared steps, which lack any traps or routes that this cycle's add. That deposit may then still be changing, by tenfold or more. What one reactant deposits otherwise is named at about that share, and etching is a net loss of the metal. Such rates assume an endless supply of gas. Self-limited growth needn't be saturated, since the cycle may clear the residues that stop a reactant by itself. A window is where growth is self-limited, the metal's share of the deposit is within 9 at.% of the film's, the precursor doesn't go on depositing with its residues, and no foreign solid is named. One is named only if it's favoured at the end of every dose (in unlimited growth, of the precursor's), among the elements and the incomplete set of compounds, nearly all binary, that were calculated. The face also has to hold over one atom a nm² of each of its foreign elements, even if only in whole ligands, so a solid may be favoured within a window too. Of several, the one that gains most for each of its atoms is named, though another may be more stable. Where the cycles swing, and no solid passes that test in all of them, one that passes it in over half of them is named. Wherever growth passed those tests as self-limited, up to five cycles were also run with the precursor's dose 100 times as long, and likewise with that of any co-reactant with Al or Zn. The precursor's part of a deposit is its metal, and that co-reactant's is all the rest. Unless that part was then under 4.5 atoms a nm², or under 7.5 times the usual growth, whole runs followed with the dose 10 and 100 times as long, and one that swings gives its mean. A rise from one length to the next is steep if each usual dose's length adds over 0.15 atoms a nm², and over a quarter of the usual growth. Growth doesn't count as self-limited where that part passes 45 atoms a nm² (80 for the precursor on a metal, with a co-reactant of Si or B, or with one of Al or Zn where the precursor alone deposits under 0.15) with or after a steep rise, even if it then levels off. Where the hundredfold dose gave under 45, but over 13.5 and over 22.5 times the usual growth, a dose 1,000 times as long was run too, which counts only if its own rise is steep. All those runs start from the clean face, which a longer dose can poison sooner, so a rise can be missed. The amounts are given up to 400 °C, and not for the further runs. All four functionals put every checked deposition from a halide, a carbonyl or RuO4 too far uphill, by about half of its enthalpy's mean size, so a lack of growth, or etching, may be false even where they agree.", "doubt": "Any metal from the precursor by itself grows at this compound face's rates, though it would soon cover the face, so such growth may be false. As the precursor lands, a ligand already lets go of much of its hold on the metal, so its binding includes that, and its first barriers aren't those of the whole molecule. Whether a search finds such a form is partly chance, and can make similar precursors' binding differ by over 2 eV. The precursor's carbon has no sink in the model's main runs, so any that stays shuts the face, and limits the growth by assumption. A lack of deposition by the precursor alone, or a window's upper end, is therefore no sign that it's stable. In the other limit, if its carbon can also become graphite with no barrier, which may be too easy, the precursor alone still stops up to 650 °C in rev-vdW-DF2. Other residues, or fragments that don't reach bare C, can still shut the face, so that is no sign of stability either. At 225 °C in r²SCAN+rVV10 the cycles don't settle, but swing, and their mean is given. Such swings need the model's uniform layer, and may not be real. Near or below the simulated amounts of Cu* and O*, DFT's layers rebuild the face or react, so their saturation is unsure, and a real face may go on reacting.", "rev-vdW-DF2": {"outcomes": {"50 to 125 °C": "no growth of CuAl2, with solid Al2O3 favoured", "150 to 250 °C": "no growth of CuAl2, with solid C favoured", "275 to 300 °C": "self-limited growth, off the film's composition, with solid C favoured", "325 to 400 °C": "self-limited growth, off the film's composition, with solid Al2O3 favoured", "425 to 450 °C": "no growth of CuAl2, with solid Al2O3 favoured", "475 to 525 °C": "self-limited growth, off the film's composition, with solid Al2O3 favoured", "550 to 575 °C": "growth, off the film's composition, with solid Al2O3 favoured; the deposit rises steeply with a longer dose of Al(CH3)2Cl, to several layers", "600 to 650 °C": "unlimited growth, off the film's composition, with solid C favoured"}, "°C": [100, 150, 200, 250, 300, 350, 400], "Cu in a cycle": [0.0094, 0, 0, 0.046, 0.2, 0.23, 0.17], "Al in a cycle": [0, -0.035, 0, 0.017, 0.089, 0.1, 0.077], "Cu from the precursor alone, with no sink for its carbon": [0, 0, 0, 0, 0, 0, 0], "Cu from the precursor alone, if its residues can form solids, and its carbon graphite, with no barrier": [0, 0, 0, 0, 0.013, 0.007, 0], "still_changing_in_the_last_cycle": "100, 225, 300 to 325 and 425 °C", "where_the_film_loses_almost_only_Al,_which_can't_last": "150 to 175 °C", "earlier_cycles_that_did_grow_where_the_last_doesn't,_if_ten_or_more": {"225 °C": 14, "250 °C": 11}, "where_the_layer_swings_from_cycle_to_cycle_so_that_the_last_ones'_mean_is_given": "600 °C", "C left in broken ligands by its first dose": [11, 11, 11, 11, 11, 11, 11], "at_250_°C_where_the_cycles_give_no_growth": {"left_on_each_nm2": {"Cu*": 6.4, "O*": 5.0, "Cl*": 3.6, "CH3CCHCCH2*": 2.2}, "most_limiting_step": "AlCl* + acac* → Al(acac)Cl*, in the dose and purge of Cu(P(CH3)3)(acac). Its barrier on the bare face is 0.41 eV. Made ten times faster both ways, it raises the growth a few cycles later from 0.046 to 0.1, the most of 22 tried that pile up no residue. Over the last 20 of 200 more cycles the mean growth is 0.067 with that haste, and 0.044 without."}}, "r²SCAN+rVV10": {"outcomes": {"50 to 125 °C": "no growth of CuAl2, with solid Al2O3 favoured", "150 °C": "no growth of CuAl2, with solid Al2O3 favoured; the co-reactant by itself, from the clean face, goes on depositing its own metal", "175 to 225 °C": "no growth of CuAl2, with solid C favoured; the co-reactant by itself, from the clean face, goes on depositing its own metal", "250 to 275 °C": "growth, off the film's composition, with solid C favoured; the co-reactant by itself, from the clean face, goes on depositing its own metal", "300 °C": "growth, off the film's composition, with solid Al2O3 favoured; the co-reactant by itself, from the clean face, goes on depositing its own metal", "325 °C": "growth, with solid Al2O3 favoured; the co-reactant by itself, from the clean face, goes on depositing its own metal", "350 °C": "growth, off the film's composition, with solid Al2O3 favoured; the co-reactant by itself, from the clean face, goes on depositing its own metal", "375 to 650 °C": "the cycles deposit an excess of the co-reactant's metal, off the film's composition, with solid Al2O3 favoured; the co-reactant by itself, from the clean face, goes on depositing its own metal"}, "°C": [100, 150, 200, 250, 300, 350, 400], "Cu in a cycle": [0, 0, 0, 0.51, 2.4, 2.2, 1.6], "Al in a cycle": [0, 0, 0, 0.23, 2.3, 18, 180], "Cu from the precursor alone, with no sink for its carbon": [0, 0, 0, 0, 0, 0, 0], "Cu from the precursor alone, if its residues can form solids, and its carbon graphite, with no barrier": [0, 0, 0, 0, 0.0055, 0.015, 0], "atoms from Al(CH3)2Cl alone, in one dose after a long exposure of the clean face": [0, 0.28, 6.5, 82, 590, 3100, 12000], "still_changing_in_the_last_cycle": "50 and 400 to 450 °C", "where_the_layer_swings_from_cycle_to_cycle_so_that_the_last_ones'_mean_is_given": "225 °C", "C left in broken ligands by its first dose": [11, 11, 11, 12, 12, 11, 11], "at_225_°C_where_the_cycles_give_no_growth": {"left_on_each_nm2": {"Cu*": 6.2, "O*": 4.6, "Cl*": 3.9, "CH3CCHCCH2*": 2.3}}}, "optB88-vdW": {"outcomes": {"50 to 75 °C": "no growth of CuAl2, with solid Al2O3 favoured", "100 to 300 °C": "no growth of CuAl2, with solid C favoured", "325 to 525 °C": "no growth of CuAl2, with solid Al2O3 favoured", "550 to 625 °C": "self-limited growth, off the film's composition, with solid Al2O3 favoured", "650 °C": "unlimited growth, off the film's composition, with solid C favoured"}, "°C": [100, 150, 200, 250, 300, 350, 400], "Cu in a cycle": [-0.0052, 0.0062, 0.01, 0.013, 0.15, 0.005, 0], "Al in a cycle": [-0.013, -0.0088, -0.023, 0, 0.062, 0, 0], "Cu from the precursor alone, with no sink for its carbon": [0, 0, 0, 0, 0, 0, 0], "Cu from the precursor alone, if its residues can form solids, and its carbon graphite, with no barrier": [0, 0, 0, 0, 0.0096, 0, 0], "still_changing_in_the_last_cycle": "125, 200 to 225 and 300 to 325 °C", "earlier_cycles_that_did_grow_where_the_last_doesn't,_if_ten_or_more": {"225 °C": 13, "250 °C": 11, "275 °C": 14, "300 °C": 98, "325 °C": 35, "350 °C": 15, "375 °C": 11}, "where_the_layer_swings_from_cycle_to_cycle_so_that_the_last_ones'_mean_is_given": "600 to 650 °C", "C left in broken ligands by its first dose": [11, 11, 11, 11, 11, 11, 8.9], "at_400_°C_where_the_cycles_give_no_growth": {"left_on_each_nm2": {"O*": 14, "Cu*": 6.5, "Cl*": 0.21}, "most_limiting_step": "None was found within a few cycles, but making Al* + acac* → Al(acac)* ten times faster both ways helps later. Over the last 20 of 200 more cycles the mean growth is 0.0017 with that haste, and 0.00076 without. No other step was followed so long."}}, "RPBE": {"outcomes": {"50 to 325 °C": "no growth of CuAl2, with solid C favoured", "350 to 425 °C": "no growth of CuAl2, with solid Al2O3 favoured; the co-reactant by itself, from the clean face, goes on depositing its own metal", "450 °C": "the cycles deposit an excess of the co-reactant's metal, with solid Al2O3 favoured; the co-reactant by itself, from the clean face, goes on depositing its own metal", "475 to 500 °C": "no growth of CuAl2, with solid Al2O3 favoured; the co-reactant by itself, from the clean face, goes on depositing its own metal", "525 °C": "growth, with solid Al2O3 favoured; the co-reactant by itself, from the clean face, goes on depositing its own metal", "550 to 575 °C": "growth, off the film's composition, with solid Al2O3 favoured; the co-reactant by itself, from the clean face, goes on depositing its own metal", "600 °C": "growth, off the film's composition; the co-reactant by itself, from the clean face, goes on depositing its own metal", "625 °C": "growth; the co-reactant by itself, from the clean face, goes on depositing its own metal", "650 °C": "growth; the deposit rises steeply with a longer dose of Al(CH3)2Cl, to several layers"}, "°C": [100, 150, 200, 250, 300, 350, 400], "Cu in a cycle": [0, 0, 0, 0.0093, 0.011, 0.006, 0], "Al in a cycle": [0, 0, 0, 0.013, 0.022, 0.012, 0], "Cu from the precursor alone, with no sink for its carbon": [0, 0, 0, 0, 0, 0.016, 0.011], "Cu from the precursor alone, if its residues can form solids, and its carbon graphite, with no barrier": [0, 0, 0, 0, 0, 0.019, 0.01], "atoms from Al(CH3)2Cl alone, in one dose after a long exposure of the clean face": [0, 0, 0, 0.0053, 0, 7.7, 80], "still_changing_in_the_last_cycle": "75, 150, 275 and 325 to 350 °C", "earlier_cycles_that_did_grow_where_the_last_doesn't,_if_ten_or_more": {"50 °C": 10, "75 °C": 15, "100 °C": 29, "375 °C": 11}, "C left in broken ligands by its first dose": [1.5, 11, 11, 11, 11, 11, 8.9], "at_400_°C_where_the_cycles_give_no_growth": {"left_on_each_nm2": {"O*": 13, "Al*": 13}, "most_limiting_step": "None was confirmed. Making CH3* → CH3(g) ten times faster both ways raises the growth a few cycles later from 0.00049 to 0.0053, the most of 38 tried that pile up no residue, but that gain fades. Over the last 20 of 200 more cycles the mean growth is 0.00048 with that haste, and 0.00049 without. No other step was followed so long."}}, "rev-vdW-DF2, if every adsorbate crowds every other": {"50 to 200 °C": "no growth of CuAl2, with solid Al2O3 favoured", "225 to 300 °C": "no growth of CuAl2, with solid C favoured", "325 to 350 °C": "no growth of CuAl2, with solid Al2O3 favoured", "375 to 400 °C": "no growth of CuAl2, with solid C favoured", "425 to 600 °C": "no growth of CuAl2, with solid Al2O3 favoured", "625 to 650 °C": "self-limited growth, off the film's composition, with solid Al2O3 favoured"}, "rev-vdW-DF2, if a metal atom can join or leave the film with one halogen, as at a kink": {"50 to 125 °C": "no growth of CuAl2, with solid Al2O3 favoured", "150 to 250 °C": "no growth of CuAl2, with solid C favoured", "275 to 300 °C": "self-limited growth, off the film's composition, with solid C favoured", "325 to 400 °C": "self-limited growth, off the film's composition, with solid Al2O3 favoured", "425 to 450 °C": "no growth of CuAl2, with solid Al2O3 favoured", "475 to 525 °C": "self-limited growth, off the film's composition, with solid Al2O3 favoured", "550 to 575 °C": "growth, off the film's composition, with solid Al2O3 favoured; the deposit rises steeply with a longer dose of Al(CH3)2Cl, to several layers", "600 to 650 °C": "unlimited growth, off the film's composition, with solid C favoured"}}, "one_simulated_cycle": {"about": "Cycle 100 of rev-vdW-DF2's simulation at 350 °C, on each nm². Only the largest amounts are given.", "doses": [{"dose": "Cu(P(CH3)3)(acac)", "gases_given_off_less_taken_up": {"P(CH3)3(g)": 0.23, "Cu(P(CH3)3)(acac)(g)": -0.23, "Al(acac)Cl2(g)": 0.12}, "left_after_its_purge": {"O*": 14, "Cu*": 6.3, "Al(acac)*": 0.1, "Al*": 0.069}, "change_in_solids": {"CuAl(s)": -0.034}}, {"dose": "Al(CH3)2Cl", "gases_given_off_less_taken_up": {"Al(CH3)2Cl(g)": -450000, "Al(CH3)3(g)": 230000, "Al(CH3)Cl2(g)": 230000, "[Al(CH3)2Cl]2(g)": -660, "AlCl3(g)": 50, "CH3(g)": 4.5}, "left_after_its_purge": {"O*": 14, "Cu*": 5.9, "Cl*": 0.52, "Al*": 0.34}, "change_in_solids": {"CuAl(s)": 0.053, "Cu9Al4(s)": 0.045}}, {"dose": "H2", "gases_given_off_less_taken_up": {"AlCl(g)": 0.15, "AlCl3(g)": 0.03, "HCl(g)": 0.024, "H2(g)": -0.021}, "left_after_its_purge": {"O*": 14, "Cu*": 6.0, "Cl*": 0.25, "Al*": 0.24}, "change_in_solids": {}}]}, "simulated_window_up_to_400_°C": {"rev-vdW-DF2": "none", "r²SCAN+rVV10": "none", "optB88-vdW": "none", "RPBE": "none", "agreement": "No functional has one.", "rev-vdW-DF2, if every adsorbate crowds every other": "none", "rev-vdW-DF2, if a metal atom can join or leave the film with one halogen, as at a kink": "none", "self-limited growth, without the window's other conditions": {"rev-vdW-DF2": "275 to 400 °C", "r²SCAN+rVV10": "none", "optB88-vdW": "none", "RPBE": "none"}}}